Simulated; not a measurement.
{"formula": "AgBiSCl2", "space_group": "Cmcm", "property": "point defect", "of": {"defect": "Pb on Bi's site"}, "method": {"name": "r²SCAN supercell at one k-point, searched from several starting structures in PBEsol, corrected for its size, and set against HSE06's band edges", "program": "VASP 6.6.1, with our DFT code for the band edges and the permittivity, and pydefect 0.10.1 for the correction", "known_error": "Twenty-four acceptors' levels were 0.26 eV from measured ones on average, and mostly too deep; formation energies were 0.5 eV off for Schottky and Frenkel pairs, nearly all in halides, and a like calculation of neutral oxygen vacancies was 0.8 eV off."}, "notes": ["Charges from +1 to −1 were calculated, in a supercell of 50 atoms whose images lie 11.3 Å apart. There, at one mean-value k-point, away from Γ, VASP relaxed eight defect structures with PBEsol, and then, with r²SCAN, the best at each charge that the defect held. A relaxation stops, often at its first step in the second functional, once it is predicted to gain under 4 meV more in the first or 8 meV in the second, and that gain is counted. One that runs out of steps may have up to 50 meV left. The size correction (after Kumagai and Oba) uses a static permittivity taken as 14 to 166 by axis. In our DFT code's perturbation theory with r²SCAN a polar vibration is too near zero in frequency to fix the permittivity, and that vibration is taken as real and very soft.", "Spin–orbit coupling is left out, and could move a level in the 6p shell of Pb by half an eV or more, though hardly one in its 6s shell.", "Only the nearest neighbours are listed, so longer bonds may be left out.", "The remaining notes are on the crystal's structure and ground state.", "r²SCAN puts Cu's and Ag's filled d levels too high, so such a compound's gap is typically 1 to 2 eV too narrow, and can close.", "With spin–orbit coupling a gap in r²SCAN is usually too narrow, so it needn't be nearer the real one than the gap without."], "caution": "Some of these results are doubtful; see the notes after them.", "values": {"host_band_gap_eV": 1.96, "stable_charges": [0, -1], "further_charges_may_be_stable": true, "transition_levels": [{"charges": "0/-1", "above_valence_band_eV": null, "below_conduction_band_eV": null}], "formation_energy_with_fermi_level_at_valence_band_top_eV": {"0": null, "-1": 1.12}, "formation_energy_with_fermi_level_in_mid_gap_eV": 0.14, "growth_for_these_energies": {"favours_the_defect": "most", "chemical_potentials_from_elements_at_0_K_eV": {"Pb": -1.76, "Bi": -1.16}, "in_equilibrium_with": ["solid AgS₂ (structure by analogy)", "solid Ag₂S from the Materials Project", "solid PbCl₂ from the Materials Project"]}}, "structure": {"cell": {"a": 4.022, "b": 13.846, "c": 8.741}, "sites": [["Ag", "4a", 0, 0, 0], ["Bi", "4c", 0, 0.2911, 0.25], ["S", "4c", 0, 0.9186, 0.25], ["Cl", "8f", 0, 0.3427, 0.5614]], "relaxed_in": "r²SCAN", "starting_structure": "a measured one from the Crystallography Open Database"}, "ground_state": {"method": "r²SCAN", "program": "our DFT code", "energy_above_hull_meV_per_atom": 0, "magnetic_order": "none"}, "notes_on_the_results": {"notes": ["Aligned by the mean electrostatic potential, HSE06's valence-band top lies 0.55 eV below r²SCAN's, and its conduction-band bottom 0.13 eV above r²SCAN's, whose gap is 1.28 eV with the supercell's settings. These values leave out spin–orbit coupling, which narrows the ground state's gap by 0.39 eV. Unless it is said below, a deep level stays put while those edges move, so its depth changes by that edge's shift.", "The level (0/−1) isn't settled: at a charge of 0, the search for a trapped hole found only one that has at most a quarter of its orbital on any one atom, and whose depth this method can't give. Such a carrier can still be a small polaron that one atom shares with its neighbours. By r²SCAN or r²SCAN+rVV10, with the self-interaction taken out, most that we examined had over two thirds of their orbital on seven atoms. It isn't known whether the defect can turn positive.", "At a charge of −1, it has 2 S at 2.83 Å and 6 Cl at 2.96 to 3.20 Å, where Bi had 2 S at 2.68 Å and 6 Cl at 2.81 to 3.19 Å.", "These further numbers aren't settled. At a charge of 0 the search for a trapped hole found one that is bound by 0.34 eV, but only 25% of it lies on its leading atom. The distortion that traps the hole costs 0.38 eV, so that its light would peak at 1.24 eV.", "These numbers aren't settled, and are only for information. With the Fermi level at the valence-band top, the formation energy came out at 1.12 eV or less at a charge of 0. A bound isn't a run's energy, but that of the next charge with a weakly bound carrier added.", "Cl₂ is taken as no richer than at 1000 K and 1 bar, and all else is at 0 K. With the Fermi level less than 0.84 eV below the conduction-band bottom its energy is below zero, so it would form until it had pushed the Fermi level back."]}, "run_times": {"this_property": ["Our DFT code, r²SCAN single point, 2 runs (10 atoms): 8 s (40 k-points) and 18 s (162 k-points) on 4 vCPUs (AMD EPYC).", "Our DFT code, HSE06 single point with band energies (10 atoms, 81 k-points, bands at 2 k-points): 68 s on 16 vCPUs (AMD EPYC).", "Our DFT code, r²SCAN single point with band energies (10 atoms, 96 k-points, bands at 4 k-points): 12 s on 4 vCPUs (Intel Xeon).", "Our DFT code, r²SCAN DFPT Γ-point phonons, permittivity and Born charges with their ground state (10 atoms, 120 k-points, further k-points of its own for the field's response): 61 s on 16 vCPUs (AMD EPYC).", "Our DFT code, r²SCAN DFPT Γ-point phonons with their ground state (10 atoms, 400 k-points): 73 s on 16 vCPUs (AMD EPYC).", "pydefect, finite-size charge corrections, 10 runs: 2 to 4 s each on 4 vCPUs, summing to 27 s.", "Its runs, timed or not, include those on the perfect crystal, and any on an element, but not those behind its hull of competing phases."]}}